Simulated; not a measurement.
{"formula": "Ba2Ag3SnSb4", "space_group": "P-4m2", "property": "plasma frequency and Fermi velocity", "method": {"name": "r²SCAN+rVV10", "program": "The DFT code and BoltzTraP2 26.3.1", "known_error": "In our tests on 28 metals, its plasma frequencies missed the measured ones by 13% in the median and were mostly too high, most of all in the magnets Fe and FeSn, at 1.7 and 2.6 times the measured."}, "notes": ["BoltzTraP2 interpolated the bands from 476 irreducible k-points. The sums over the Fermi surface are at 300 K, without spin–orbit coupling. The plasma frequency is Drude's, unscreened. All electrons are taken to have one mean free path λ, which isn't calculated. Correlations that make electrons heavier are left out."], "structure": {"cell": {"a": 5.101, "c": 10.922}, "sites": [["Ba", "2g", 0, 0.5, 0.2595], ["Ag", "1a", 0, 0, 0], ["Ag", "2g", 0, 0.5, 0.6177], ["Sn", "1b", 0.5, 0.5, 0], ["Sb", "1c", 0.5, 0.5, 0.5], ["Sb", "1d", 0, 0, 0.5], ["Sb", "2g", 0, 0.5, 0.8699]], "relaxed_in": "r²SCAN+rVV10", "starting_structure": "a calculated one from the Alexandria database"}, "values": {"plasma_frequency_eV": 4.33, "rms_fermi_velocity_1e5_m_per_s": 9.5, "resistivity_times_mean_free_path_1e-16_ohm_m2": 26.9, "lowest_plasma_frequency_eV": 0.78, "highest_plasma_frequency_eV": 5.27, "resistivity_times_mean_free_path_along_best_axis_1e-16_ohm_m2": 18.4, "resistivity_times_mean_free_path_along_worst_axis_1e-16_ohm_m2": 382}, "ground_state": {"method": "r²SCAN+rVV10", "program": "dft", "energy_above_hull_meV_per_atom": 56, "magnetic_order": "none"}, "notes_on_the_results": {"notes": ["The plasma frequency is 5.27 eV in the ab plane and 0.78 along c, with a root mean square of 4.33. On their own k-mesh, these sums have 0.23 states per eV and atom at the Fermi level.", "The resistivity times λ is 18.4 × 10⁻¹⁶ Ω m² in the ab plane and 382 along c, with a harmonic mean of 26.9."]}, "run_times": {"this_property": ["r²SCAN+rVV10 single point with band energies, 7 runs (10 atoms, 192 k-points): from 14 s (bands at 40 k-points) to 50 s (bands at 320 k-points) on 16 vCPUs (AMD EPYC), summing to 3.9 min.", "BoltzTraP2, band interpolation and Boltzmann transport, 4 runs (10 atoms): from 4 s (4 bands, 84 irreducible k-points) to 7 s (4 bands, 476 irreducible k-points) on 4 vCPUs (AMD EPYC), summing to 20 s.", "Together these used 63 vCPU-minutes."]}}